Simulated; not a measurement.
{"property": "core-level binding energies and their shifts (XPS)", "surface": "bare Ir(111)", "species": "SF4 (sulfur tetrafluoride), adsorbed whole. Its S is bonded to 1 Ir of the surface.", "series": ["Core levels after adsorption of fluorinating gases on bare Ir(111), changing the gas", "Core levels after adsorption of compounds of S on bare Ir(111), changing the ligands", "Core levels after adsorption of the compounds MF4 on bare Ir(111), changing the central atom M", "Core levels after adsorption of SF4 on the close-packed faces of bare metals, changing the metal"], "slab": "The slab was cut from the bulk crystal, with 4 atomic layers. The lowest 2 are held at the bulk's places. Here its cell has 64 Ir, S and 4 F in all, on 1.02 nm², which makes 0.98 of the added species per nm².", "definition": "A binding energy is the energy that takes one electron out of that atom's core shell, with the other electrons relaxed and the nuclei held, as in the main line of an X-ray photoelectron spectrum (XPS). It counts from the Fermi level. For a shift from a gas, the clean face's work function is added. A shift is this line less the other, so that a positive one is a higher binding energy. Its initial-state part is the change in the depth of the shell's Kohn–Sham level without a hole, and its final-state part is the rest, which is negative where the hole is better screened. Satellites, multiplets and vibrations are left out.", "method": "Plane-wave PAW DFT in VASP 6.6.1, in r²SCAN, RPBE and PBEsol, all on that one structure, with a cutoff of 450 eV, real-space projectors, Gaussian smearing of 0.15 eV, a shifted 3×3 mesh, and the Coulomb kernel cut off across the vacuum. The PAW files are Ir, S_GW and F. Each energy is the difference of two self-consistent total energies, with and without the hole (ΔSCF). The hole is spherical and has no spin, and the rest of the core is frozen. The runs have no spin. The electron goes to the Fermi level. Our own classical correction, for a charge and its mirror image with the calculated dipole, takes out the repulsion of the hole's periodic images. Charges are Bader's, from critic2, and count the hole's own. They're only a rough guide to a shift, since a hole makes its atom's basin swell, and the border between two atoms of one element moves easily. So a species' gain of Bader electrons overstates what the hole draws from the slab, most of all where its atom is bonded to the surface. A bond here is a distance within about 0.4 Å of the sum of two covalent radii.", "scale": "The calculation gives only differences, so each functional is made to match one measured line of each element, which no shift depends on: S 2p3/2 at 170.2 eV in H2S gas (as given by Jolly, 1980); F 1s at 694.31 eV in HF gas (as given by Beach, 1985); Ir 4f7/2 at 60.8 eV from the Fermi level in iridium (as given by the X-Ray Data Booklet).", "known_errors": "Our lab check was on faces of metals, clean and with atoms or small molecules. r²SCAN missed 19 measured shifts of the substrate's own top atoms by 0.07 eV on average, or 20% of their mean size (RPBE by 0.06 eV and PBEsol by 0.06 eV), and by 0.1 at most, and had the right sign in 15 of the 15 of 0.2 eV or more. It missed 34 binding energies by 0.20 eV on average, or 0.05% (RPBE by 0.26 eV and PBEsol by 0.27 eV), and by 0.7 at most. In a change of those from one species or surface to another it missed by 0.29 eV, or 23% of the changes' mean size. That met our own marks. It had no case like this one, with such a species on this sort of substrate, so these values' errors may be larger. On the molecules by which we chose the PAW files, r²SCAN's shifts differed on average from those of all-electron PySCF, whose whole core relaxes, by 0.29 eV for S (6%; 6 molecules; 0.05 eV in the final-state part alone) and 0.03 eV for F (3%; 8 molecules; 0.01 eV in the final-state part alone). No all-electron calculation has tested the frozen core of Ir. In tests on Al, Cu or Ru, a line moved by 0.02 eV on average and 0.07 at most with the holes twice as far apart, at the same coverage (6 holes, in PBEsol); by 0.01 eV on average and 0.02 at most with a finer k-mesh (6 holes, in PBEsol); by 0.04 eV on average and 0.14 at most with a cutoff of 600 eV and exact projectors (6 holes, in r²SCAN). At the top of a tall species the holes' distance moved one by 0.11 eV. No thicker slab of a metal was tested. No shift of a surface species from a free molecule was checked against measurements, and such a one also has the error of the face's vacuum level. The lines are for this coverage, and include the field of the species in the other cells. In three PBEsol tests outside metals, a quarter of the coverage moved a line by 0.14 to 0.37 eV, or 14 to 27% of the species' change to the vacuum level. A line also depends on its structure: bonds 0.02 Å shorter moved one molecule's Hf 4f by 0.22 eV.", "substrate": {"about": "Its own lines are of a hole in a supercell of 64 atoms of the bulk crystal, at the slab's calculated lattice. The scales' crystals have lattices of their own, so even a pure metal's line can differ a little from the one that sets its scale.", "binding_energy_eV": {"Ir 4f7/2": {"r²SCAN": 60.81, "RPBE": 60.81, "PBEsol": 60.81}}, "clean_face's_work_function_eV": {"r²SCAN": 5.56, "RPBE": 5.35, "PBEsol": 5.64}, "work_function_with_the_species_in_r²SCAN_eV": 5.54}, "lines": [{"line": "S 2p3/2", "atom": "S1", "which_is": "S in SF4, bonded to 4 F, and to Ir of the surface", "atoms_like_it_with_itself": 1, "bond_lengths_ang": {"F": [1.57, 1.57, 1.67, 1.67], "surface Ir": [2.18]}, "height_over_the_clean_face's_outermost_heavy_atom_ang": 2.4, "binding_energy_eV": {"r²SCAN": 168.41, "RPBE": 168.14, "PBEsol": 168.09}, "shifts": [{"from": "free SF4's S bonded to 4 F", "eV": {"r²SCAN": -3.43, "RPBE": -3.5, "PBEsol": -3.31}, "initial-state_part_in_r²SCAN_eV": 0.92, "final-state_part_in_r²SCAN_eV": -4.35}], "in_r²SCAN": {"bader_charge_without_and_with_the_hole_e": [2.47, 1.75], "species'_gain_of_bader_electrons_with_the_hole": 0.95, "correction_for_the_hole's_images_already_included_eV": 0.0}}, {"line": "F 1s", "atom": "F2", "which_is": "F in SF4, bonded to S", "atoms_like_it_with_itself": 2, "bond_lengths_ang": {"S": [1.67]}, "height_over_the_clean_face's_outermost_heavy_atom_ang": 2.6, "binding_energy_eV": {"r²SCAN": 684.75, "RPBE": 684.64, "PBEsol": 684.69}, "shifts": [{"from": "free SF4's F bonded to S (the mean of 2 such atoms, at 692.80 eV in r²SCAN)", "eV": {"r²SCAN": -2.48, "RPBE": -2.63, "PBEsol": -2.48}, "initial-state_part_in_r²SCAN_eV": 0.53, "final-state_part_in_r²SCAN_eV": -3.01}], "in_r²SCAN": {"bader_charge_without_and_with_the_hole_e": [-0.66, 0.0], "species'_gain_of_bader_electrons_with_the_hole": 0.56, "correction_for_the_hole's_images_already_included_eV": -0.03}}, {"line": "F 1s", "atom": "F3", "which_is": "F in SF4, bonded to S", "atoms_like_it_with_itself": 2, "bond_lengths_ang": {"S": [1.57]}, "height_over_the_clean_face's_outermost_heavy_atom_ang": 3.4, "binding_energy_eV": {"r²SCAN": 686.42, "RPBE": 686.25, "PBEsol": 686.28}, "shifts": [{"from": "free SF4's F bonded to S (the mean of 2 such atoms, at 695.08 eV in r²SCAN)", "eV": {"r²SCAN": -3.1, "RPBE": -3.19, "PBEsol": -3.03}, "initial-state_part_in_r²SCAN_eV": 0.04, "final-state_part_in_r²SCAN_eV": -3.14}], "in_r²SCAN": {"bader_charge_without_and_with_the_hole_e": [-0.66, 0.01], "species'_gain_of_bader_electrons_with_the_hole": 0.71, "correction_for_the_hole's_images_already_included_eV": -0.05}}, {"line": "Ir 4f7/2", "atom": "Ir4", "which_is": "surface Ir bonded to 9 Ir, and to S of the species", "atoms_like_it_with_itself": 1, "bond_lengths_ang": {"Ir": "2.74 to 2.83", "species S": [2.18]}, "height_over_the_clean_face's_outermost_heavy_atom_ang": 0.2, "binding_energy_eV": {"r²SCAN": 60.82, "RPBE": 60.78, "PBEsol": 60.77}, "shifts": [{"from": "the substrate's own line", "eV": {"r²SCAN": 0.01, "RPBE": -0.03, "PBEsol": -0.03}, "initial-state_part_in_r²SCAN_eV": -0.17, "final-state_part_in_r²SCAN_eV": 0.18}], "in_r²SCAN": {"bader_charge_without_and_with_the_hole_e": [-0.01, -0.16], "correction_for_the_hole's_images_already_included_eV": 0.0}}], "agreement_of_the_functionals": {"shifts_whose_sign_they_agree_on": 3, "shifts_whose_sign_they_disagree_on": 0, "other_shifts_within_0.1_eV_of_zero_in_one_or_more": 1, "their_mean_span": "0.13 eV, or 6% of the shifts' mean size"}, "clean_face's_top_atoms'_binding_energies_in_r²SCAN_eV": ["Ir bonded to 9 Ir, 0.0 Å deep: 60.34", "Ir bonded to 12 Ir, 2.2 Å deep: 60.96"], "structure": {"about": "In Å, with z along the outward normal. The atoms with lines are numbered, and the rest of the species and the slab's nearest atoms follow.", "cell_ang": [[10.844, 0.0, 0.0], [-5.422, 9.391, 0.0], [0.0, 0.0, 20.0]], "atoms": ["S1 0.00 0.00 0.00", "F2 0.82 -1.44 0.22", "F3 -1.06 -0.61 0.98", "Ir4 0.02 0.01 -2.18", "F 1.06 0.60 0.99", "F -0.82 1.44 0.22", "Ir 2.75 0.01 -2.40", "Ir 1.38 2.38 -2.40", "Ir -1.37 -2.36 -2.40", "Ir -1.36 2.38 -2.40", "Ir 1.38 -2.36 -2.40", "Ir -2.73 0.00 -2.40", "Ir 1.35 0.78 -4.54", "Ir -1.34 0.78 -4.55", "Ir 0.01 -1.54 -4.55"]}, "run_times": ["the ground state of a slab in VASP, in PBEsol and then RPBE and then r²SCAN (69 atoms): 1,687 s on 16 vCPUs (AMD EPYC).", "a core hole of a slab in VASP, in PBEsol and then RPBE and then r²SCAN, 4 runs (69 atoms): 2,294 to 2,644 s each on 16 vCPUs (AMD EPYC)."]}